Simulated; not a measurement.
{"formula": "Na3Cr2NpSe6", "space_group": "C2/m", "property": "magnetic ordering temperature, exchange couplings and magnons", "method": {"name": "r²SCAN linear response, with a classical Monte Carlo", "program": "The DFT code and UppASD 6.0.2", "known_error": "On insulators it came within a fifth of the measured ordering temperature for 10 of 16 in our first test, but within a quarter for only 3 of 11 in a second, where it gave 0.5 to 5 times the measured one."}, "notes": ["The spins are turned slightly, with all the electrons free to relax, and the energy is mapped on E = −Σ J e·e over pairs of unit vectors, so a positive J favours parallel spins.", "The response is on a k-mesh of 108 points, with 132 empty bands and a smearing of 0.05 eV.", "The Curie–Weiss temperature is much rougher than an ordering temperature, and can have the wrong sign where couplings compete.", "For Cr, Mn, Fe and Ni, r²SCAN's couplings are about 1.1 to 1.7 times too strong (judging by Alaei et al., arXiv:2504.15764). Classical spins order too low, which partly hides that in the temperature.", "The remaining notes are on the crystal's structure and ground state.", "A partly filled 5f shell has several states in r²SCAN, and a calculation can end in one that is up to 0.1 eV per atom above the lowest, with another gap and another ranking of the magnetic orders.", "The ground state's moments on neptunium are the spins alone, without the orbital moments that spin–orbit coupling brings. The real moments on neptunium, and their order, may be quite different, or they may vanish.", "r²SCAN puts the filled 5f levels of neptunium too high and the empty ones too low, so the real gap may be much wider than r²SCAN's.", "With spin–orbit coupling a gap in r²SCAN is usually too narrow, so it needn't be nearer the real one than the gap without.", "r²SCAN can choose the wrong magnetic order, or give one to a crystal that really has none."], "caution": "Some of these results are doubtful; see the notes after them.", "values": {"curie_temperature_K": null}, "structure": {"cell": {"a": 6.742, "b": 11.68, "c": 7.3, "beta": 108.2}, "sites": [["Na", "2a", 0, 0, 0], ["Na", "4g", 0, 0.3407, 0], ["Cr", "4h", 0, 0.1674, 0.5], ["Np", "2d", 0, 0.5, 0.5], ["Se", "4i", 0.2087, 0, 0.7154], ["Se", "8j", 0.2454, 0.1821, 0.2846]], "relaxed_in": "r²SCAN", "starting_structure": "a calculated one from the Alexandria database"}, "ground_state": {"method": "r²SCAN", "program": "dft", "energy_above_hull_meV_per_atom": 35, "magnetic_order": "ferromagnetic"}, "notes_on_the_results": {"notes": ["Because of the f moments of Np, none of the figures below is given as a value.", "In this calculation it is an insulator, with a gap of 0.47 eV. That is judged on a k-mesh, between whose points so narrow a gap may close. Its spins are Cr 3.11 and Np 3.77 μB, with what they induce around them. Spin–orbit coupling is left out, and the functional describes the f moments of Np badly, so what follows may be far from the truth.", "The chief couplings in meV, each with the first atom's number of such neighbours: Cr–Cr +13.5 (2 at 3.88 Å), +12.1 (1 at 3.91 Å), +0.9 (6 at 6.74 Å); Cr–Np +15.0 (3 at 3.89 Å), +0.15 (2 at 8.27 Å).", "All of one atom's couplings add up to: Cr +91.5, Np +92.7 meV. The model fades them out between 7 and 14 Å, and each sum is of the faded ones, though the chief couplings are given whole.", "In the model this order is stable against every small turn, so no spiral, canting or other order lies lower.", "In a classical Monte Carlo (UppASD) it orders at 210 K, against 356 K in mean field. In one direction its order has next to no stiffness, since its layers or chains are hardly coupled or since couplings cancel, and a lone layer or chain of such spins never quite orders. So the Monte Carlo's figure is only an estimate: the temperature at which the order spreads across the finite sample that was simulated, or across one of its layers. Whether and where the real crystal orders would depend on its anisotropy and on quantum fluctuations, which are left out. The Curie–Weiss temperature is +351 K for these classical spins.", "Magnons, by UppASD's linear spin-wave theory without anisotropy: their band is 81 meV wide, and the stiffness D of ħω = Dq² is 89 meV Å², the geometric mean of three principal values that run from 13 to 240. That is an exchange stiffness A of 1.3 pJ/m.", "With the same couplings, quantum spins that all had one S would have mean-field and Curie–Weiss temperatures (S + 1)/S times as large as these classical ones. But the model's moments differ in size, and if the real spins do too, no such factor holds."]}, "run_times": {"this_property": ["r²SCAN single point (12 atoms, 4×4×4 k-mesh, spin-polarised, light settings): 1.8 min on 4 vCPUs (Intel Xeon).", "r²SCAN single point with exchange couplings (12 atoms, 108 k-points, spin-polarised): 12 min on 16 vCPUs (Intel Xeon).", "UppASD, classical Heisenberg Monte Carlo temperature scan with the model's ground state and spin waves (3 spins and 171 couplings per cell, supercells of some thousands of spins): 27 s on 16 vCPUs (AMD EPYC).", "Together these used 3.5 vCPU-hours."]}}